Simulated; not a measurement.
{"property": "adsorption energy", "adsorbate": "SiCl4", "adsorbate_name": "silicon tetrachloride", "adsorbate_formula": "Cl4Si", "surface": "Pt(111), with a quarter layer of O in fcc hollows (2×2)", "series": ["Adsorption of the chlorosilanes on Pt(111), with a quarter layer of O in fcc hollows (2×2), changing the number of Cl", "Adsorption of the compounds MCl4 on Pt(111), with a quarter layer of O in fcc hollows (2×2), changing the central atom M", "Adsorption of SiCl4 on metals with adsorbed O, changing the metal, with its usual cover of O"], "definition": "The energy of the slab with one adsorbate, less those of the relaxed clean slab and the free adsorbate, so that a negative one means binding. It has no zero-point, thermal or spin–orbit term.", "method": "Plane-wave PAW DFT, with a dipole correction and Gaussian smearing of 0.2 eV, extrapolated to none. r²SCAN+rVV10 relaxed the slabs at a cutoff of 570 eV with a shifted 2×2 mesh, and their energies are single points with a Γ-centred 3×3 mesh. rev-vdW-DF2 and vdW-DF2 each relaxed the lowest structure and its references again, with no search of its own (so a looser form may be lower in it) and with the slab scaled to its own lattice, at 510 eV (570 for vdW-DF2). The free adsorbate is in a box, at Γ with 0.01 eV of smearing. The DFT code's cutoffs are the middle of a smooth edge, and its single points have its search for lower electronic states. The slab's runs have no spin.", "slab": "The slab was cut from the bulk crystal, with 4 atomic layers. The lowest 2 are held at the bulk's places. Its cell has 64 Pt and 4 O, and one adsorbate on one side, which is 0.94 per nm².", "search": "The learned potential PET-MAD with D3 and another learned potential proposed poses from 208 starts and 48 further moves. DFT took a few steps in 11 trials, and went on to relax 5. The search was for the whole molecule, and didn't look for its reactions, whose products may lie much lower. Starts were put in contact, so a barrier may lie between the gas and a structure here.", "known_errors": "This sort of face wasn't checked against measurements. On others r²SCAN+rVV10 mostly bound small adsorbates too strongly, with mean errors of 23% for atoms, radicals and CO on bare metals, 31% for other molecules there and 41% on bare conducting compounds. Against the RPA on its own structures, on Cu, Ru, Mo and TiN, r²SCAN+rVV10 bound molecules more strongly by 0.42 eV on average (44%, in 38 cases), and atoms and radicals by 0.45 eV (12%, in 17). rev-vdW-DF2 did so by 21% and 13%. In 70 random cases, two searches that were at least as thorough as this one differed by over 0.05 eV in five (by up to 1.2 eV, or about 50%), and in a sixth only one of them found a minimum with the molecule whole. So a lower structure is missed in a few per cent or more. In 25 cases, 1.3 to 2 times the area moved the energy by 0.02 eV on average (1%), and 0.19 at most. On ten metallic faces two more held layers moved CO's and O's energies by 0.06 eV on average (2%), and by 0.13 at most.", "doubts": ["Some of these results are doubtful; see the notes after them."], "adsorption_energy_eV": {"r²SCAN+rVV10": -0.7, "rev-vdW-DF2": -0.51, "vdW-DF2": null}, "why_null": {"vdW-DF2": "It didn't keep this form in that functional. It is split into Cl3Si (bonded to the surface's O) and Cl (bonded to the surface's Pt). Within the adsorbate 1 Si–Cl bond opened. Within the slab 2 Pt–O bonds opened."}, "agreement": "The 2 functionals agree on the sign. They span 0.19 eV, or 27% of r²SCAN+rVV10's value.", "lower_product_from_another_start": {"about": "So in r²SCAN+rVV10 the whole adsorbate is at best metastable. The barrier to this wasn't calculated and may be high, and other products may lie lower.", "binding": "It is split into Cl3Si (bonded to the surface's O and Pt) and Cl (bonded to the surface's Pt). Within the adsorbate 1 Si–Cl bond opened. Within the slab 2 Pt–O bonds opened.", "energy_from_the_same_zero_eV": {"r²SCAN+rVV10": -1.81, "rev-vdW-DF2": -1.52, "vdW-DF2": -1.21}}, "in_r²SCAN+rVV10": {"geometry": {"about": "A bond here is a distance within 0.4 Å of the sum of two covalent radii, or 0.3 Å with H.", "binding": "Its Si is bonded to 1 O and 1 Pt of the surface; 2 of its Cl are each bonded to 1 Pt of the surface. Within the slab 1 Pt–O bond opened.", "bonds_to_the_surface": {"adsorbate Si (which had bonds to 4 Cl) to surface O (which had bonds to 3 Pt)": {"ang": [1.73], "bond_index_ICOBI": [0.66]}, "adsorbate Cl (which had bonds to 1 Si) to surface Pt": {"ang": [2.37, 2.38], "bond_index_ICOBI": [0.34, 0.34]}, "adsorbate Si (which had bonds to 4 Cl) to surface Pt (which had 1 O among its neighbours)": {"ang": [2.51], "bond_index_ICOBI": [0.35]}}, "height_of_its_lowest_Cl_over_the_outermost_O_ang": 1.04, "its_most_changed_bonds_free_and_adsorbed_ang": {"Si–Cl": [[2.022, 2.402], [2.022, 2.391], [2.022, 2.164], [2.022, 2.066]]}, "largest_move_in_the_slab_but_for_H_ang": {"O": 0.68}, "shortest_distance_to_its_periodic_images_ang": 6.32}, "parts_of_the_energy_eV": {"straining_the_slab": 1.2, "straining_the_adsorbate": 4.29, "between_its_periodic_images_without_the_slab": 0.0, "joining_the_two_in_those_shapes": -6.19}, "rVV10's_term_within_the_whole_eV": -0.76, "bader_charges_e": {"net_on_the_adsorbate's_atoms": 0.46, "at_its_closest_bonds_before_and_after": {"surface O (which had bonds to 3 Pt)": [-0.74, -1.16], "adsorbate Cl (which had bonds to 1 Si)": [-0.76, -0.48], "surface Pt": [-0.06, 0.09], "adsorbate Si (which had bonds to 4 Cl)": [3.03, 2.81]}}, "dipole_of_the_free_adsorbate_debye": 0.0, "work_function_clean_and_covered_eV": [5.89, 6.33], "d_band_centre_of_the_clean_site_from_the_fermi_level_eV": {"Pt": -2.42}, "vibrations": {"about": "Harmonic and unscaled. The slab is fixed but for atoms bonded to the adsorbate (unless 6.5 or more times as heavy as their partner), so some modes are partly the slab's. The zero-point change is with all of it fixed. The adsorbed list has only modes with over 12% of their kinetic energy on the adsorbate, so it may lack the Si–O stretching against the surface, in which mostly the slab's lighter atom moves. Modes against the surface are rough, and those under 100 cm⁻¹ aren't listed.", "free_per_cm": [614, 611, 611, 416, 218, 218, 218, 145, 145], "adsorbed_per_cm": [626, 507, 449, 339, 319, 286, 279, 219, 215, 174, 167, 153, 131, 125, 105, 104], "change_of_zero_point_energy_on_adsorption_eV": 0.0}, "other_relaxed_structures": [{"binding": "No atom of it is within bonding distance of the surface, and it has no ordinary hydrogen bond.", "energy_from_the_same_zero_eV": -0.65}, {"binding": "Its Si is bonded to 1 O and 1 Pt of the surface; 3 of its Cl are each bonded to 1 Pt of the surface. Within the slab 1 Pt–O bond opened.", "closest_bonds": ["adsorbate Si (which had bonds to 4 Cl) to surface Pt (which had 1 O among its neighbours), 2.40 Å", "adsorbate Si (which had bonds to 4 Cl) to surface O (which had bonds to 3 Pt), 1.70 Å"], "energy_from_the_same_zero_eV": -0.58}], "structure": {"about": "In Å, from the slab's nearest atom, with z along the outward normal.", "cell_ang": [[11.102, 0.0, 0.0], [-5.551, 9.615, 0.0], [0.0, 0.0, 29.0]], "adsorbate": ["Si -1.35 0.77 0.75", "Cl -2.67 -1.22 0.70", "Cl -0.28 2.93 0.70", "Cl -3.18 1.83 1.21", "Cl -0.74 0.43 2.69"], "nearest_atoms_of_the_slab": ["O 0.00 0.00 0.00", "Pt -0.41 3.40 -1.62", "Pt -3.15 -1.35 -1.62", "Pt -1.86 1.07 -1.69", "Pt -4.56 1.09 -1.63", "Pt -3.23 3.40 -1.63", "Pt -0.38 -1.37 -1.61", "Pt 1.00 1.01 -1.61", "Pt 2.36 3.38 -1.60", "Pt -1.75 -3.74 -1.60", "O 2.37 5.04 -0.45", "O -5.98 0.24 -0.46", "O -3.20 5.05 -0.46"]}}, "as_the_other_functionals_relaxed_it": {"rev-vdW-DF2": {"lattice_longer_by_percent": 0.7, "bond_from_its_Si_to_O_ang": 1.74}}, "orbital_levels_from_the_vacuum_eV": {"about": "An empty level within 1.2 eV of the vacuum is left out.", "r²SCAN+rVV10": {"free_adsorbate": {"highest_filled": -8.47, "lowest_empty": -1.39}}}, "notes_on_the_results": {"doubts": ["It counts as whole, but has 2 Si–Cl bonds stretched by over 18%, and so has gone part of the way to a reaction."]}, "runs_below": "They are those on the slab with its adsorbate, and any that ran out of memory. The references' had like inputs, and are left out with their warnings. The first steps were stopped after six on purpose, which the DFT code can call a failure.", "run_times": ["relaxations with a learned potential, and not DFT (73 atoms): 21 s on one shared H100.", "search for poses with the learned potential PET-MAD-S 1.6.0 and D3 (73 atoms): 639 s on 16 vCPUs (AMD EPYC).", "r²SCAN+rVV10 first steps from several poses in the DFT code, 4 runs (73 atoms): 325 to 1,067 s each on 8 vCPUs (AMD EPYC).", "r²SCAN+rVV10 relaxation, 5 runs (73 atoms): 139 to 430 s each on 8 vCPUs (AMD EPYC).", "r²SCAN+rVV10 forces at displaced structures, for vibrations, in the DFT code (73 atoms): 7,781 s on 8 vCPUs (AMD EPYC).", "r²SCAN+rVV10 single point, 4 runs (73 atoms): 568 to 1,062 s each on 8 vCPUs (AMD EPYC).", "rev-vdW-DF2 relaxation, 2 runs (73 atoms): 111 to 133 s each on 8 vCPUs (AMD EPYC).", "rev-vdW-DF2 single point, 2 runs (73 atoms): 92 to 138 s each on 8 vCPUs (AMD EPYC).", "vdW-DF2 relaxation, 2 runs (73 atoms): 333 to 550 s each on 8 vCPUs (AMD EPYC).", "vdW-DF2 single point, 2 runs (73 atoms): 78 to 99 s each on 16 vCPUs (AMD EPYC)."]}